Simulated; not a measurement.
{"formula": "BaRuZnGa2", "space_group": "P4/mmm", "property": "electric field gradients and quadrupole couplings", "method": {"name": "r²SCAN", "program": "dft", "known_error": "In our tests on 74 crystals, 83 quadrupole couplings of various elements lay typically 10% from the measured ones, and within 25% four times in five, though small ones can be far off."}, "notes": ["The gradients are for atoms at rest. Vzz is the tensor's principal value of largest size. A coupling is the size of eQVzz/h, for the isotope's tabulated quadrupole moment Q (Stone, IAEA, INDC(NDS)-0833, 2021)."], "caution": "Some of these results are doubtful; see the notes after them.", "values": {"sites": {"Ba": {"Vzz_1e21_V_per_m2": 0.99, "asymmetry": 0.0, "isotope": "137Ba", "quadrupole_coupling_size_MHz": 5.62, "highest_NQR_line_MHz": 2.81}, "Ru": {"Vzz_1e21_V_per_m2": -1.37, "asymmetry": 0.0, "isotope": "101Ru", "quadrupole_coupling_size_MHz": 15.2, "highest_NQR_line_MHz": 4.56}, "Zn": {"Vzz_1e21_V_per_m2": -13.8, "asymmetry": 0.0, "isotope": "67Zn", "quadrupole_coupling_size_MHz": 40.8, "highest_NQR_line_MHz": 12.2}, "Ga": {"Vzz_1e21_V_per_m2": -20.4, "asymmetry": 0.16, "Vzz_axis": "at right angles to c (towards a neighbouring Ru)", "isotope": "69Ga", "quadrupole_coupling_size_MHz": 84.2, "highest_NQR_line_MHz": 42.3}}}, "structure": {"cell": {"a": 4.805, "c": 4.948}, "sites": [["Ba", "1a", 0, 0, 0], ["Ru", "1d", 0.5, 0.5, 0.5], ["Zn", "1c", 0.5, 0.5, 0], ["Ga", "2e", 0, 0.5, 0.5]], "relaxed_in": "r²SCAN", "starting_structure": "a calculated one from the Open Quantum Materials Database"}, "ground_state": {"method": "r²SCAN", "program": "dft", "energy_above_hull_meV_per_atom": 0, "magnetic_order": "none"}, "notes_on_the_results": {"notes": ["By Löwdin's projections, Ga's p orbital along the axis of Vzz holds 0.90 electrons, and the two across it 0.60 each on average. These counts move charge from anions to cations, so they compare only between sites with like neighbours, and to about 0.03 electron. In our tests such counts followed large changes of a gradient, but not always those of about 10%.", "At Ba, Ru and Zn, a coarser mesh of k-points may change the gradient by up to a quarter, or by 0.04 × 10²¹ V/m² where it is small."]}, "run_times": {"this_property": ["r²SCAN single point with electric field gradients, 2 runs (5 atoms): 22 s (1,600 k-points) and 41 s (3,528 k-points) on 4 vCPUs (AMD EPYC).", "r²SCAN single point (5 atoms, 700 k-points): 18 s on 4 vCPUs (AMD EPYC).", "Together these used 5.4 vCPU-minutes."]}}